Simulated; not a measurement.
{"fragment": "SiCl4", "formula": "SiCl4", "covered_by": "Cl*, 12 in the cell, or 7.9 a nm²", "face": "TaSi₂(10-12)", "about": "Part of a network of reactions for the thermal atomic layer deposition of TaSi2 on itself. The slab was cut from the crystal at rev-vdW-DF2's lattice (a = 4.800, c = 6.586 Å), and is 7.6 Å thick, with its lowest 52% of atoms held and Si outermost. In rev-vdW-DF2 it had the lowest surface energy of 24 endings of 6 low-index faces that aren't polar, each in its smallest cell, at chemical potentials midway between those of the film's equilibria with its two neighbouring solids. In rev-vdW-DF2's tests of this slab with Cl, CO and an adatom, a finer k-mesh than the energies' moved an energy of adsorption by up to 0.009 eV (0.6%), a wider cell (where the site was the same) by 0.01 eV (0.7%), and more held layers by 0.06 eV (3.8%), where the percentages are of those energies' mean size.", "method": "Plane-wave PAW DFT in our DFT code. rev-vdW-DF2 made the structures and vibrations, from starts that learned potentials proposed, and r²SCAN+rVV10, optB88-vdW and RPBE are single points on those structures. optB88-vdW is close kin to rev-vdW-DF2, so their agreement shows little. RPBE has no dispersion, so it binds large fragments too weakly, to the slab and to each other. A star marks what is adsorbed. Energies are electronic, with no zero-point energy unless they say so. PET-MAD ran with D3 dispersion. The slab is Ta27Si60, with its lowest 45 atoms held, in a cell of 1.53 nm² by 27.5 Å, with a dipole correction. Its k-mesh is 2×2 shifted for structures and 3×3 shifted for energies, which are extrapolated from a Gaussian smearing of 0.2 eV. Each energy had a search for lower electronic states. rev-vdW-DF2's also tested for a magnet, and the other methods have spin only where it found one. In a bond or a structure the slab's atoms are marked (s) and the layer's (l), and z is from the slab's highest atom under the layer alone. Atoms count as bonded within 1.22 times the sum of their covalent radii plus 0.1 Å, and hollows of different stacking aren't told apart. Wavenumbers are with the slab held still, so by the reduced mass the stretch of a bond to one of its atoms is too low, by up to about half where that atom is much the lighter. The layer is held still too, so the stretch of a heavy atom's bond to one of its light atoms can be several times too low. The layer's copies are spectators, and whatever the equation names is added to them. Every structure has that same count, which stay whole on the slab but are arranged anew, and its energy is taken against the layer alone, as its own search arranged it, which needn't be the lowest way. What is added can squeeze the spectators into the rest of a small cell, which can cost more than on a wide face at this coverage. Only a metal atom that is added, bare or in a complex, may bond to spectators, and not if one of its ligands is their like. Any other bond to one counts as another species, and so as another step. Whether such a layer would form, or last at a process's temperature, isn't tested here.", "the_layer_alone_in_rev-vdW-DF2": {"copies_by_their_bonds": {"Cl to 1 Si and 1 Ta": 6, "Cl to 1 Si": 5, "Cl to 2 Ta": 1}, "it_rebuilds_the_face": "It moves atoms of the slab by up to about 1.3 Å."}, "known_errors": ["Against 9 binding energies of H, O and small molecules on Ru, Rh and Ir, derived from measurements, the mean absolute error was 0.33 eV (29% of the mean size) in rev-vdW-DF2, 0.49 (43%) in r²SCAN+rVV10, 0.33 (29%) in optB88-vdW and 0.29 (25%) in RPBE. In rev-vdW-DF2, all of them were too strong. RPBE's error is mostly that of NH₃ and two alkanes, which it binds too weakly or not at all. In rev-vdW-DF2, 7 differences between them of over 0.2 eV (0.61 on average) were 25% off, and 100% had the right sign. So rev-vdW-DF2 missed our pass mark (0.2 eV and 25%, with differences under 50% off and 85% right in sign). Trends between faces are barely tested. No measured case had a halogen, a precursor or a large ligand, or was on Mo or a compound.", "That check is of clean faces. Among spectators only two values were checked, water's binding among O on Ru and CO's barrier to burning among O on Rh (with 0.44 of a layer, against the measured 0.5), and the mean absolute error was 0.18 eV (20% of the mean size) in rev-vdW-DF2, 0.33 (37%) in r²SCAN+rVV10, 0.18 (21%) in optB88-vdW and 0.27 (30%) in RPBE. These are too few for a pass.", "A lower arrangement may exist. A fragment that is no step's reactant has seldom had such a start.", "Of 161 random states and tops on covered faces, a search twice as long from another seed found one lower by over 0.1 eV for 29 (18%), by 1.12 eV at most, and only a higher one for 25. It found one for 1 of the 2 that had none.", "In 14 random cases with no spin in the narrower cells, VASP's r²SCAN+rVV10 gave the saddles' heights over their two ends within 0.008 eV of this program's on average (1.0% of their mean size), and 0.04 eV at worst."], "search": "The learned potential PET-MAD relaxed 112 starts, and then 96 changes to the lowest. The starts brought the free molecule down onto the layer or into a hole in it, or took its poses from the clean face, so a lower form may lie behind a barrier. Some were set aside, as one of the slab's atoms left its site (16 starts). Another learned potential relaxed the lowest again. DFT relaxed 4 of the proposed structures.", "reaction": "SiCl4(g) → SiCl4*", "its_energy_eV": {"covered": {"rev-vdW-DF2": -0.36, "r²SCAN+rVV10": -0.38, "optB88-vdW": -0.51, "RPBE": 0.21, "range": "0.72 eV, 197% of their mean size (0.15 eV without RPBE)", "signs": "differ, but only by RPBE's"}, "clean": {"rev-vdW-DF2": -0.41, "r²SCAN+rVV10": -0.42, "optB88-vdW": -0.52, "RPBE": 0.22}}, "rise_from_the_clean_face_eV": {"rev-vdW-DF2": 0.05, "r²SCAN+rVV10": 0.04, "optB88-vdW": 0.02, "RPBE": -0.02, "range": "0.07 eV, of values near zero (0.03 eV without RPBE)", "signs": "too near zero to tell"}, "in_rev-vdW-DF2": {"bonded": "it lies clear of the slab", "bonded_on_the_clean_face": "no bond to the slab", "bonds_to_the_slab_Å": "none, and the nearest contact is 4.47 Å", "own_bonds_Å": {"Cl1–Si2": 2.04, "Si2–Cl3": 2.03, "Si2–Cl4": 2.04, "Si2–Cl5": 2.04}, "bader_charge_e": 0.01, "bader_charges_e": {"Cl1": -0.71, "Si2": 2.87, "Cl3": -0.71, "Cl4": -0.71, "Cl5": -0.72}, "work_function_eV": {"the_layer_alone": 5.41, "with_it": 5.36}, "wavenumbers_cm-1": "11 12 26 35 38 43 140 142 206 207 208 395 578 584 593", "to_the_nearest_spectators_Å": ["Cl1–Cl(l) 3.67", "Cl5–Cl(l) 3.76", "Si2–Cl(l) 3.80"], "structure_Å": "Cl1 0.00 0.00 4.01; Si2 1.14 1.51 4.77; Cl3 1.26 1.31 6.79; Cl4 0.30 3.30 4.31; Cl5 3.02 1.41 3.98; Cl(l) 2.25 -1.04 1.29; Cl(l) 5.30 2.69 1.28; Cl(l) 0.95 2.00 1.00"}, "doubts": ["Some of these results are doubtful; see the notes after them."], "notes_on_the_results": {"doubts": ["SiCl4*, with the layer, moves an atom of the slab by about 1.28 Å, so it doesn't simply lie on the face as that was cut."]}, "run_times": ["a search for a fragment's layers with the learned potential PET-MAD (108 atoms): 3,490 s on 16 vCPUs (AMD EPYC).", "anneals by molecular dynamics, and relaxations with a learned potential, and not DFT (99 atoms): 97 s on one shared H100.", "relaxations with a learned potential, and not DFT, 2 runs (99 to 104 atoms): 2 s each on one shared H100.", "rev-vdW-DF2 relaxation of a slab in our DFT code, 9 runs (99 to 104 atoms): 99 to 581 s each on 16 vCPUs (AMD EPYC, Intel Xeon).", "rev-vdW-DF2 single point on a slab in our DFT code, with a search for lower electronic states, 6 runs (99 to 104 atoms): 33 to 535 s each on 16 vCPUs (AMD EPYC, Intel Xeon).", "a search for a fragment's poses with the learned potential PET-MAD (92 atoms): 596 s on 16 vCPUs (AMD EPYC).", "a search for a fragment's poses among spectators with the learned potential PET-MAD (104 atoms): 877 s on 16 vCPUs (AMD EPYC).", "r²SCAN+rVV10 single point on a slab in our DFT code, with a search for lower electronic states, 3 runs (99 to 104 atoms): 229 to 391 s each on 16 vCPUs (AMD EPYC, Intel Xeon).", "optB88-vdW single point on a slab in our DFT code, with a search for lower electronic states, 3 runs (99 to 104 atoms): 103 to 127 s each on 16 vCPUs (Intel Xeon).", "RPBE single point on a slab in our DFT code, with a search for lower electronic states, 3 runs (99 to 104 atoms): 71 to 127 s each on 16 vCPUs (AMD EPYC, Intel Xeon).", "rev-vdW-DF2 force constants of an adsorbate by finite differences in our DFT code (104 atoms): 613 s on 16 vCPUs (AMD EPYC)."]}